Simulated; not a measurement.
{"series": "Selective deposition: each precursor on W(110), with half a layer of O in threefold hollows (2×1)", "what_changes": "the precursor", "about": "These values are gathered from the members' own records, and the series may have further members that aren't given here. A pair of members is compared in the methods that have both. The methods disagree on it if two put it in opposite orders, each by more than any stated margin, and it's otherwise too close to tell if one is within that margin. Signs are counted likewise. A percentage is null where the mean size is within the margin. Agreement between methods doesn't show that they're right.", "quantities": [{"quantity": "the whole molecule's adsorption energy, in eV", "methods_and_checks": ["Plane-wave PAW DFT on slabs in the DFT code. Learned potentials proposed the structures, r²SCAN+rVV10 converged them, and any other method is a single point on those. Energies have no zero-point terms. The fastest of the searched reactions is taken for each member, by transition-state theory at 250 °C and 10 Pa, so its sort can change along the series. No rate can exceed the gas's collisions with a site. A star marks what is bound to the surface, and an amorphous face is one small patch, whose sites may not be typical. A product can fall back until its by-product leaves, or until a further step uses it up, which is assumed to take a second. An H atom that splits off an arriving molecule on a metal is assumed not to return. This method's transition states missed our check against measurements: r²SCAN+rVV10 put 18 of 19, mostly of small molecules on silicon and metals, lower against the gas than experiments do, and was off by 0.38 eV on average (76% of their mean size, or 3.7 decades in a rate at 250 °C), and rev-vdW-DF2 by 0.30 eV (59%). A second check judged r²SCAN+rVV10's mean errors by pass marks that we fixed beforehand. Its measurements are mostly of small molecules, and its desorptions mostly of weakly bound ones, near 200 K. The 55 free-energy barriers to desorption from metals were 22% off, mostly too high, which passes, but is no better than guessing one value for all (rev-vdW-DF2 was 30% off, mostly too low, and misses). Without Au and Ag r²SCAN+rVV10's error is 32%, which would miss. The 31 on bare oxides and graphite were 18% off, which passes (rev-vdW-DF2 was 29% off, and misses). The 20 prefactors of desorption were 1.5 decades off, mostly too high, which only just passes, but is no better than guessing one value for all. The 16 free-energy barriers to a first reaction on metals were 26% off, mostly too low, which misses (rev-vdW-DF2 was 26% off, mostly too low, and misses). The 14 free-energy barriers to a layer's decomposition on metals were 51% off, mostly too high, which misses, and is no better than guessing one value for all (rev-vdW-DF2 was 50% off, and misses). The worst was four times too high, in a perfect layer that left its fragments no free site, and 3 more layers gave no value. The 10 chances that a precursor reacts at a collision were 4.2 decades off, too high in 8, which misses, and is no better than guessing one value for all (rev-vdW-DF2 was 4.0 decades off, too high in 8, and misses). About half of those references are our estimates from the dose that saturates a face, whereas the calculation is for its best site. The 12 chances that H₂ or CH₄ reacts at a collision with a metal were 1.6 decades off, too high in 12, which passes (rev-vdW-DF2 was 1.0 decades off, too high in 10, and passes). The 43 full layers' densities were 27% off, which misses. On metals the outcome was right for 42 of 43 molecules that react on heating, and 18 of 27 that leave whole, which misses. Another 5 of its slowest cases hadn't ended. No rate was checked for a precursor of Mo, Ru or Hf, on a native oxide, or for any precursor on a layer. These are calculated steps on ideal slabs, and no forecast of whether or where a film grows, even where the methods agree. A rule that we built on such steps called 22 of 50 published cases of selective deposition rightly (44%), where always saying “no selectivity” gets 25."], "members": [{"member": "Hf(NEtMe)₄ [tetrakis(ethylmethylamido)hafnium]", "note": "The bound molecule comes within 2.6 Å of its periodic image, so its energy includes that contact.", "r²SCAN+rVV10": -2.73, "rev-vdW-DF2": -2.17, "optB88-vdW": -2.48}, {"member": "Hf(NMe₂)₄ [tetrakis(dimethylamido)hafnium]", "note": "The bound molecule has a bond far longer than in the gas (Hf–N, by 21%), so it's only loosely called whole.", "r²SCAN+rVV10": -3.06, "rev-vdW-DF2": -2.46, "optB88-vdW": -2.71}, {"member": "HfCl₄ [hafnium tetrachloride]", "r²SCAN+rVV10": -2.18, "rev-vdW-DF2": -1.76, "optB88-vdW": -1.82}, {"member": "HfCp(NMe₂)₃ [(cyclopentadienyl)tris(dimethylamido)hafnium]", "note": "The bound molecule comes within 2.5 Å of its periodic image, so its energy includes that contact.", "r²SCAN+rVV10": -2.05, "rev-vdW-DF2": -1.51, "optB88-vdW": -1.76}, {"member": "Mo(CO)₆ [hexacarbonylmolybdenum]", "note": "The bound molecule has a bond far longer than in the gas (C–O, by 23%), so it's only loosely called whole.", "r²SCAN+rVV10": -1.11, "rev-vdW-DF2": -0.73, "optB88-vdW": -0.75}, {"member": "MoCl₅ [molybdenum pentachloride]", "r²SCAN+rVV10": -2.44, "rev-vdW-DF2": -1.87, "optB88-vdW": -1.98}, {"member": "MoF₆ [molybdenum hexafluoride]", "note": "The face has rearranged under the bound molecule, in that 2 of its W–O bonds parted. The binding includes that, and no barrier to it was searched for.", "r²SCAN+rVV10": -1.91, "rev-vdW-DF2": -1.22, "optB88-vdW": -1.34}, {"member": "MoOCl₄ [tetrachlorooxomolybdenum]", "note": "The bound molecule has a bond far longer than in the gas (Mo–Cl, by 22%), so it's only loosely called whole.", "r²SCAN+rVV10": -3.34, "rev-vdW-DF2": -2.47, "optB88-vdW": -2.61}, {"member": "MoO₂Cl₂ [dichlorodioxomolybdenum]", "note": "The bound molecule has a bond far longer than in the gas (Mo–O, by 24%), so it's only loosely called whole.", "r²SCAN+rVV10": -2.5, "rev-vdW-DF2": -2.07, "optB88-vdW": -2.03}, {"member": "Ru(EtCp)₂ [bis(ethylcyclopentadienyl)ruthenium]", "r²SCAN+rVV10": -1.05, "rev-vdW-DF2": -0.85, "optB88-vdW": -1.07}, {"member": "Ru(dmbd)(CO)₃ [tricarbonyl(2,3-dimethylbutadiene)ruthenium]", "r²SCAN+rVV10": -1.82, "rev-vdW-DF2": -1.38, "optB88-vdW": -1.33}, {"member": "Ru(tmm)(CO)₃ [tricarbonyl(trimethylenemethane)ruthenium]", "note": "The bound molecule has a bond far longer than in the gas (C–O, by 21%), so it's only loosely called whole. The lowest pose, at -1.60 eV in r²SCAN+rVV10, has one of the molecule's own bonds open. It isn't taken as the bound molecule, as a reaction's path opens such a bond on its way. That can be easy, and a molecule that settles in that pose is held more firmly, and may face higher barriers, than is given.", "r²SCAN+rVV10": -1.16, "rev-vdW-DF2": -0.77, "optB88-vdW": -0.75}, {"member": "RuCp₂ [bis(cyclopentadienyl)ruthenium]", "r²SCAN+rVV10": -0.79, "rev-vdW-DF2": -0.62, "optB88-vdW": -0.76}, {"member": "RuO₄ [ruthenium tetroxide]", "note": "The face has rearranged under the bound molecule, in that 2 of its W–O bonds parted. The binding includes that, and no barrier to it was searched for. The bound molecule has a bond far longer than in the gas (Ru–O, by 25%), so it's only loosely called whole.", "r²SCAN+rVV10": -7.41, "rev-vdW-DF2": -6.49, "optB88-vdW": -6.54}], "agreement": {"margin": 0.03, "all methods": {"on_each_member's_sign": {"agree": 14, "disagree": 0}, "on_each_pair's_order": {"agree": 84, "disagree": 4, "too_close_to_tell": 3}}, "rev-vdW-DF2 against r²SCAN+rVV10": {"on_each_member's_sign": {"agree": 14, "disagree": 0}, "on_each_pair's_order": {"agree": 87, "disagree": 3, "too_close_to_tell": 1}, "mean_difference": 0.513, "mean_absolute_difference_as_percent_of_the_mean_size": 21.4, "mean_absolute_difference_in_changes_between_members_as_percent_of_their_mean_size": 15.6}, "optB88-vdW against r²SCAN+rVV10": {"on_each_member's_sign": {"agree": 14, "disagree": 0}, "on_each_pair's_order": {"agree": 84, "disagree": 3, "too_close_to_tell": 4}, "mean_difference": 0.401, "mean_absolute_difference_as_percent_of_the_mean_size": 16.9, "mean_absolute_difference_in_changes_between_members_as_percent_of_their_mean_size": 16.9}}}, {"quantity": "the energy of the fastest reaction's top, from the reactants, in eV", "methods_and_checks": ["Plane-wave PAW DFT on slabs in the DFT code. Learned potentials proposed the structures, r²SCAN+rVV10 converged them, and any other method is a single point on those. Energies have no zero-point terms. The fastest of the searched reactions is taken for each member, by transition-state theory at 250 °C and 10 Pa, so its sort can change along the series. No rate can exceed the gas's collisions with a site. A star marks what is bound to the surface, and an amorphous face is one small patch, whose sites may not be typical. A product can fall back until its by-product leaves, or until a further step uses it up, which is assumed to take a second. An H atom that splits off an arriving molecule on a metal is assumed not to return. This method's transition states missed our check against measurements: r²SCAN+rVV10 put 18 of 19, mostly of small molecules on silicon and metals, lower against the gas than experiments do, and was off by 0.38 eV on average (76% of their mean size, or 3.7 decades in a rate at 250 °C), and rev-vdW-DF2 by 0.30 eV (59%). A second check judged r²SCAN+rVV10's mean errors by pass marks that we fixed beforehand. Its measurements are mostly of small molecules, and its desorptions mostly of weakly bound ones, near 200 K. The 55 free-energy barriers to desorption from metals were 22% off, mostly too high, which passes, but is no better than guessing one value for all (rev-vdW-DF2 was 30% off, mostly too low, and misses). Without Au and Ag r²SCAN+rVV10's error is 32%, which would miss. The 31 on bare oxides and graphite were 18% off, which passes (rev-vdW-DF2 was 29% off, and misses). The 20 prefactors of desorption were 1.5 decades off, mostly too high, which only just passes, but is no better than guessing one value for all. The 16 free-energy barriers to a first reaction on metals were 26% off, mostly too low, which misses (rev-vdW-DF2 was 26% off, mostly too low, and misses). The 14 free-energy barriers to a layer's decomposition on metals were 51% off, mostly too high, which misses, and is no better than guessing one value for all (rev-vdW-DF2 was 50% off, and misses). The worst was four times too high, in a perfect layer that left its fragments no free site, and 3 more layers gave no value. The 10 chances that a precursor reacts at a collision were 4.2 decades off, too high in 8, which misses, and is no better than guessing one value for all (rev-vdW-DF2 was 4.0 decades off, too high in 8, and misses). About half of those references are our estimates from the dose that saturates a face, whereas the calculation is for its best site. The 12 chances that H₂ or CH₄ reacts at a collision with a metal were 1.6 decades off, too high in 12, which passes (rev-vdW-DF2 was 1.0 decades off, too high in 10, and passes). The 43 full layers' densities were 27% off, which misses. On metals the outcome was right for 42 of 43 molecules that react on heating, and 18 of 27 that leave whole, which misses. Another 5 of its slowest cases hadn't ended. No rate was checked for a precursor of Mo, Ru or Hf, on a native oxide, or for any precursor on a layer. These are calculated steps on ideal slabs, and no forecast of whether or where a film grows, even where the methods agree. A rule that we built on such steps called 22 of 50 published cases of selective deposition rightly (44%), where always saying “no selectivity” gets 25."], "members": [{"member": "Hf(NEtMe)₄ [tetrakis(ethylmethylamido)hafnium]", "note": "Hf(NEtMe)₄ → C₁₂H₃₁HfN₄* + H*, by C–H scission, on the face's metal atoms. The bound molecule comes within 2.6 Å of its periodic image, so its energy includes that contact.", "r²SCAN+rVV10": -2.25, "rev-vdW-DF2": -1.77, "optB88-vdW": -2.06}, {"member": "Hf(NMe₂)₄ [tetrakis(dimethylamido)hafnium]", "note": "Hf(NMe₂)₄ → Hf(NMe₂)₃* + NMe₂*. A path with no barrier was found. The bound molecule has a bond far longer than in the gas (Hf–N, by 21%), so it's only loosely called whole."}, {"member": "HfCl₄ [hafnium tetrachloride]", "note": "HfCl₄ → HfCl₃* + Cl*. A path with no barrier was found."}, {"member": "HfCp(NMe₂)₃ [(cyclopentadienyl)tris(dimethylamido)hafnium]", "note": "HfCp(NMe₂)₃ → Hf(C₅H₅)(NMe₂)₂* + NMe₂*. A path with no barrier was found. The bound molecule comes within 2.5 Å of its periodic image, so its energy includes that contact."}, {"member": "Mo(CO)₆ [hexacarbonylmolybdenum]", "note": "Mo(CO)₆ → Mo(CO)₅* + CO*. The bound molecule has a bond far longer than in the gas (C–O, by 23%), so it's only loosely called whole.", "r²SCAN+rVV10": -0.87, "rev-vdW-DF2": -0.45, "optB88-vdW": -0.45}, {"member": "MoCl₅ [molybdenum pentachloride]", "note": "MoCl₅ → MoCl₄* + Cl*. A path with no barrier was found."}, {"member": "MoF₆ [molybdenum hexafluoride]", "note": "MoF₆ → MoF₅* + F*. The face has rearranged under the bound molecule, in that 2 of its W–O bonds parted. The binding includes that, and no barrier to it was searched for.", "r²SCAN+rVV10": -1.81, "rev-vdW-DF2": -1.12, "optB88-vdW": -1.23}, {"member": "MoO₂Cl₂ [dichlorodioxomolybdenum]", "note": "MoO₂Cl₂ → MoO₂Cl* + Cl*. The bound molecule has a bond far longer than in the gas (Mo–O, by 24%), so it's only loosely called whole.", "r²SCAN+rVV10": -2.26, "rev-vdW-DF2": -1.75, "optB88-vdW": -1.79}, {"member": "Ru(EtCp)₂ [bis(ethylcyclopentadienyl)ruthenium]", "note": "Ru(EtCp)₂ → C₁₄H₁₇Ru* + H*, by C–H scission, on the face's metal atoms.", "r²SCAN+rVV10": -0.49, "rev-vdW-DF2": -0.26, "optB88-vdW": -0.4}, {"member": "Ru(dmbd)(CO)₃ [tricarbonyl(2,3-dimethylbutadiene)ruthenium]", "note": "Ru(dmbd)(CO)₃ → Ru(dmbd)(CO)₂* + CO*. Another proposed path, which might be lower, came to nothing in DFT.", "r²SCAN+rVV10": -1.01, "rev-vdW-DF2": -0.68, "optB88-vdW": -0.71}, {"member": "Ru(tmm)(CO)₃ [tricarbonyl(trimethylenemethane)ruthenium]", "note": "Ru(tmm)(CO)₃ → Ru(CO)₃* + tmm*. One of its bonds parts where no saddle was located, so its saddle is that of another stage. Its saddle is very loose, or another motion's. Another reaction is quicker, but mostly turns back (Ru(tmm)(CO)₃ → Ru(tmm)(CO)₂* + CO*). The bound molecule has a bond far longer than in the gas (C–O, by 21%), so it's only loosely called whole. The lowest pose, at -1.60 eV in r²SCAN+rVV10, has one of the molecule's own bonds open. It isn't taken as the bound molecule, as a reaction's path opens such a bond on its way. That can be easy, and a molecule that settles in that pose is held more firmly, and may face higher barriers, than is given.", "r²SCAN+rVV10": 0.01, "rev-vdW-DF2": 0.22, "optB88-vdW": 0.09}, {"member": "RuCp₂ [bis(cyclopentadienyl)ruthenium]", "note": "RuCp₂ → C₁₀H₉Ru* + H*, by C–H scission, on the face's metal atoms.", "r²SCAN+rVV10": -0.15, "rev-vdW-DF2": 0.05, "optB88-vdW": -0.01}, {"member": "RuO₄ [ruthenium tetroxide]", "note": "RuO₄ → RuO₃* + O*. Another proposed path, which might be lower, came to nothing in DFT. One of its bonds parts where no saddle was located, so its saddle is that of another stage. The face has rearranged under the bound molecule, in that 2 of its W–O bonds parted. The binding includes that, and no barrier to it was searched for. The bound molecule has a bond far longer than in the gas (Ru–O, by 25%), so it's only loosely called whole.", "r²SCAN+rVV10": -7.16, "rev-vdW-DF2": -6.21, "optB88-vdW": -6.27}], "agreement": {"margin": 0.03, "all methods": {"on_each_member's_sign": {"agree": 7, "disagree": 1, "too_close_to_tell": 1}, "on_each_pair's_order": {"agree": 35, "disagree": 0, "too_close_to_tell": 1}}, "rev-vdW-DF2 against r²SCAN+rVV10": {"on_each_member's_sign": {"agree": 7, "disagree": 1, "too_close_to_tell": 1}, "on_each_pair's_order": {"agree": 35, "disagree": 0, "too_close_to_tell": 1}, "mean_difference": 0.447, "mean_absolute_difference_as_percent_of_the_mean_size": 25.1, "mean_absolute_difference_in_changes_between_members_as_percent_of_their_mean_size": 13.0}, "optB88-vdW against r²SCAN+rVV10": {"on_each_member's_sign": {"agree": 7, "disagree": 0, "too_close_to_tell": 2}, "on_each_pair's_order": {"agree": 35, "disagree": 0, "too_close_to_tell": 1}, "mean_difference": 0.351, "mean_absolute_difference_as_percent_of_the_mean_size": 19.7, "mean_absolute_difference_in_changes_between_members_as_percent_of_their_mean_size": 14.2}}}, {"quantity": "the fastest reaction's barrier from the bound molecule, in eV", "methods_and_checks": ["Plane-wave PAW DFT on slabs in the DFT code. Learned potentials proposed the structures, r²SCAN+rVV10 converged them, and any other method is a single point on those. Energies have no zero-point terms. The fastest of the searched reactions is taken for each member, by transition-state theory at 250 °C and 10 Pa, so its sort can change along the series. No rate can exceed the gas's collisions with a site. A star marks what is bound to the surface, and an amorphous face is one small patch, whose sites may not be typical. A product can fall back until its by-product leaves, or until a further step uses it up, which is assumed to take a second. An H atom that splits off an arriving molecule on a metal is assumed not to return. This method's transition states missed our check against measurements: r²SCAN+rVV10 put 18 of 19, mostly of small molecules on silicon and metals, lower against the gas than experiments do, and was off by 0.38 eV on average (76% of their mean size, or 3.7 decades in a rate at 250 °C), and rev-vdW-DF2 by 0.30 eV (59%). A second check judged r²SCAN+rVV10's mean errors by pass marks that we fixed beforehand. Its measurements are mostly of small molecules, and its desorptions mostly of weakly bound ones, near 200 K. The 55 free-energy barriers to desorption from metals were 22% off, mostly too high, which passes, but is no better than guessing one value for all (rev-vdW-DF2 was 30% off, mostly too low, and misses). Without Au and Ag r²SCAN+rVV10's error is 32%, which would miss. The 31 on bare oxides and graphite were 18% off, which passes (rev-vdW-DF2 was 29% off, and misses). The 20 prefactors of desorption were 1.5 decades off, mostly too high, which only just passes, but is no better than guessing one value for all. The 16 free-energy barriers to a first reaction on metals were 26% off, mostly too low, which misses (rev-vdW-DF2 was 26% off, mostly too low, and misses). The 14 free-energy barriers to a layer's decomposition on metals were 51% off, mostly too high, which misses, and is no better than guessing one value for all (rev-vdW-DF2 was 50% off, and misses). The worst was four times too high, in a perfect layer that left its fragments no free site, and 3 more layers gave no value. The 10 chances that a precursor reacts at a collision were 4.2 decades off, too high in 8, which misses, and is no better than guessing one value for all (rev-vdW-DF2 was 4.0 decades off, too high in 8, and misses). About half of those references are our estimates from the dose that saturates a face, whereas the calculation is for its best site. The 12 chances that H₂ or CH₄ reacts at a collision with a metal were 1.6 decades off, too high in 12, which passes (rev-vdW-DF2 was 1.0 decades off, too high in 10, and passes). The 43 full layers' densities were 27% off, which misses. On metals the outcome was right for 42 of 43 molecules that react on heating, and 18 of 27 that leave whole, which misses. Another 5 of its slowest cases hadn't ended. No rate was checked for a precursor of Mo, Ru or Hf, on a native oxide, or for any precursor on a layer. These are calculated steps on ideal slabs, and no forecast of whether or where a film grows, even where the methods agree. A rule that we built on such steps called 22 of 50 published cases of selective deposition rightly (44%), where always saying “no selectivity” gets 25."], "members": [{"member": "Hf(NEtMe)₄ [tetrakis(ethylmethylamido)hafnium]", "note": "Hf(NEtMe)₄ → C₁₂H₃₁HfN₄* + H*, by C–H scission, on the face's metal atoms. The bound molecule comes within 2.6 Å of its periodic image, so its energy includes that contact.", "r²SCAN+rVV10": 0.48, "rev-vdW-DF2": 0.4, "optB88-vdW": 0.42}, {"member": "Mo(CO)₆ [hexacarbonylmolybdenum]", "note": "Mo(CO)₆ → Mo(CO)₅* + CO*. The bound molecule has a bond far longer than in the gas (C–O, by 23%), so it's only loosely called whole.", "r²SCAN+rVV10": 0.24, "rev-vdW-DF2": 0.27, "optB88-vdW": 0.3}, {"member": "MoF₆ [molybdenum hexafluoride]", "note": "MoF₆ → MoF₅* + F*. The face has rearranged under the bound molecule, in that 2 of its W–O bonds parted. The binding includes that, and no barrier to it was searched for.", "r²SCAN+rVV10": 0.1, "rev-vdW-DF2": 0.1, "optB88-vdW": 0.11}, {"member": "MoO₂Cl₂ [dichlorodioxomolybdenum]", "note": "MoO₂Cl₂ → MoO₂Cl* + Cl*. The bound molecule has a bond far longer than in the gas (Mo–O, by 24%), so it's only loosely called whole.", "r²SCAN+rVV10": 0.24, "rev-vdW-DF2": 0.31, "optB88-vdW": 0.24}, {"member": "Ru(EtCp)₂ [bis(ethylcyclopentadienyl)ruthenium]", "note": "Ru(EtCp)₂ → C₁₄H₁₇Ru* + H*, by C–H scission, on the face's metal atoms.", "r²SCAN+rVV10": 0.55, "rev-vdW-DF2": 0.59, "optB88-vdW": 0.67}, {"member": "Ru(dmbd)(CO)₃ [tricarbonyl(2,3-dimethylbutadiene)ruthenium]", "note": "Ru(dmbd)(CO)₃ → Ru(dmbd)(CO)₂* + CO*. Another proposed path, which might be lower, came to nothing in DFT.", "r²SCAN+rVV10": 0.81, "rev-vdW-DF2": 0.71, "optB88-vdW": 0.62}, {"member": "Ru(tmm)(CO)₃ [tricarbonyl(trimethylenemethane)ruthenium]", "note": "Ru(tmm)(CO)₃ → Ru(CO)₃* + tmm*. One of its bonds parts where no saddle was located, so its saddle is that of another stage. Its saddle is very loose, or another motion's. Another reaction is quicker, but mostly turns back (Ru(tmm)(CO)₃ → Ru(tmm)(CO)₂* + CO*). The bound molecule has a bond far longer than in the gas (C–O, by 21%), so it's only loosely called whole. The lowest pose, at -1.60 eV in r²SCAN+rVV10, has one of the molecule's own bonds open. It isn't taken as the bound molecule, as a reaction's path opens such a bond on its way. That can be easy, and a molecule that settles in that pose is held more firmly, and may face higher barriers, than is given.", "r²SCAN+rVV10": 1.17, "rev-vdW-DF2": 0.99, "optB88-vdW": 0.84}, {"member": "RuCp₂ [bis(cyclopentadienyl)ruthenium]", "note": "RuCp₂ → C₁₀H₉Ru* + H*, by C–H scission, on the face's metal atoms.", "r²SCAN+rVV10": 0.64, "rev-vdW-DF2": 0.67, "optB88-vdW": 0.75}, {"member": "RuO₄ [ruthenium tetroxide]", "note": "RuO₄ → RuO₃* + O*. Another proposed path, which might be lower, came to nothing in DFT. One of its bonds parts where no saddle was located, so its saddle is that of another stage. The face has rearranged under the bound molecule, in that 2 of its W–O bonds parted. The binding includes that, and no barrier to it was searched for. The bound molecule has a bond far longer than in the gas (Ru–O, by 25%), so it's only loosely called whole.", "r²SCAN+rVV10": 0.25, "rev-vdW-DF2": 0.28, "optB88-vdW": 0.27}], "agreement": {"margin": 0.03, "all methods": {"on_each_member's_sign": {"agree": 9, "disagree": 0}, "on_each_pair's_order": {"agree": 31, "disagree": 3, "too_close_to_tell": 2}}, "rev-vdW-DF2 against r²SCAN+rVV10": {"on_each_member's_sign": {"agree": 9, "disagree": 0}, "on_each_pair's_order": {"agree": 33, "disagree": 0, "too_close_to_tell": 3}, "mean_difference": -0.0178, "mean_absolute_difference_as_percent_of_the_mean_size": 12.5, "mean_absolute_difference_in_changes_between_members_as_percent_of_their_mean_size": 23.6}, "optB88-vdW against r²SCAN+rVV10": {"on_each_member's_sign": {"agree": 9, "disagree": 0}, "on_each_pair's_order": {"agree": 31, "disagree": 2, "too_close_to_tell": 3}, "mean_difference": -0.0289, "mean_absolute_difference_as_percent_of_the_mean_size": 20.1, "mean_absolute_difference_in_changes_between_members_as_percent_of_their_mean_size": 41.7}}}, {"quantity": "the fastest reaction's effective free-energy barrier G at 250 °C and 10 Pa, in eV, such that its rate for a site is (kT/h) exp(−G/kT)", "methods_and_checks": ["Plane-wave PAW DFT on slabs in the DFT code. Learned potentials proposed the structures, r²SCAN+rVV10 converged them, and any other method is a single point on those. Energies have no zero-point terms. The fastest of the searched reactions is taken for each member, by transition-state theory at 250 °C and 10 Pa, so its sort can change along the series. No rate can exceed the gas's collisions with a site. A star marks what is bound to the surface, and an amorphous face is one small patch, whose sites may not be typical. A product can fall back until its by-product leaves, or until a further step uses it up, which is assumed to take a second. An H atom that splits off an arriving molecule on a metal is assumed not to return. This method's transition states missed our check against measurements: r²SCAN+rVV10 put 18 of 19, mostly of small molecules on silicon and metals, lower against the gas than experiments do, and was off by 0.38 eV on average (76% of their mean size, or 3.7 decades in a rate at 250 °C), and rev-vdW-DF2 by 0.30 eV (59%). A second check judged r²SCAN+rVV10's mean errors by pass marks that we fixed beforehand. Its measurements are mostly of small molecules, and its desorptions mostly of weakly bound ones, near 200 K. The 55 free-energy barriers to desorption from metals were 22% off, mostly too high, which passes, but is no better than guessing one value for all (rev-vdW-DF2 was 30% off, mostly too low, and misses). Without Au and Ag r²SCAN+rVV10's error is 32%, which would miss. The 31 on bare oxides and graphite were 18% off, which passes (rev-vdW-DF2 was 29% off, and misses). The 20 prefactors of desorption were 1.5 decades off, mostly too high, which only just passes, but is no better than guessing one value for all. The 16 free-energy barriers to a first reaction on metals were 26% off, mostly too low, which misses (rev-vdW-DF2 was 26% off, mostly too low, and misses). The 14 free-energy barriers to a layer's decomposition on metals were 51% off, mostly too high, which misses, and is no better than guessing one value for all (rev-vdW-DF2 was 50% off, and misses). The worst was four times too high, in a perfect layer that left its fragments no free site, and 3 more layers gave no value. The 10 chances that a precursor reacts at a collision were 4.2 decades off, too high in 8, which misses, and is no better than guessing one value for all (rev-vdW-DF2 was 4.0 decades off, too high in 8, and misses). About half of those references are our estimates from the dose that saturates a face, whereas the calculation is for its best site. The 12 chances that H₂ or CH₄ reacts at a collision with a metal were 1.6 decades off, too high in 12, which passes (rev-vdW-DF2 was 1.0 decades off, too high in 10, and passes). The 43 full layers' densities were 27% off, which misses. On metals the outcome was right for 42 of 43 molecules that react on heating, and 18 of 27 that leave whole, which misses. Another 5 of its slowest cases hadn't ended. No rate was checked for a precursor of Mo, Ru or Hf, on a native oxide, or for any precursor on a layer. These are calculated steps on ideal slabs, and no forecast of whether or where a film grows, even where the methods agree. A rule that we built on such steps called 22 of 50 published cases of selective deposition rightly (44%), where always saying “no selectivity” gets 25."], "members": [{"member": "Hf(NEtMe)₄ [tetrakis(ethylmethylamido)hafnium]", "note": "Hf(NEtMe)₄ → C₁₂H₃₁HfN₄* + H*, by C–H scission, on the face's metal atoms. In r²SCAN+rVV10 that rate is 10^4.1 s⁻¹. Even unreacted, the molecule stays bound for over a second. The bound molecule comes within 2.6 Å of its periodic image, so its energy includes that contact."}, {"member": "Hf(NMe₂)₄ [tetrakis(dimethylamido)hafnium]", "note": "Hf(NMe₂)₄ → Hf(NMe₂)₃* + NMe₂*. A path with no barrier was found. In r²SCAN+rVV10 that rate is 10^4.1 s⁻¹. Even unreacted, the molecule stays bound for over a second. The bound molecule has a bond far longer than in the gas (Hf–N, by 21%), so it's only loosely called whole.", "rev-vdW-DF2": 0.95}, {"member": "HfCl₄ [hafnium tetrachloride]", "note": "HfCl₄ → HfCl₃* + Cl*. A path with no barrier was found. In r²SCAN+rVV10 that rate is 10^4.1 s⁻¹. Even unreacted, the molecule stays bound for over a second.", "rev-vdW-DF2": 0.97, "optB88-vdW": 0.97}, {"member": "HfCp(NMe₂)₃ [(cyclopentadienyl)tris(dimethylamido)hafnium]", "note": "HfCp(NMe₂)₃ → Hf(C₅H₅)(NMe₂)₂* + NMe₂*. A path with no barrier was found. No value is given, since a reaction is crossed far faster than any lasts, so that the rate would rest on what happens next. The bound molecule comes within 2.5 Å of its periodic image, so its energy includes that contact."}, {"member": "Mo(CO)₆ [hexacarbonylmolybdenum]", "note": "Mo(CO)₆ → Mo(CO)₅* + CO*. In r²SCAN+rVV10 that rate is 10^4.1 s⁻¹. The bound molecule has a bond far longer than in the gas (C–O, by 23%), so it's only loosely called whole.", "rev-vdW-DF2": 1.34, "optB88-vdW": 1.49}, {"member": "MoCl₅ [molybdenum pentachloride]", "note": "MoCl₅ → MoCl₄* + Cl*. A path with no barrier was found. In r²SCAN+rVV10 that rate is 10^4.1 s⁻¹. Even unreacted, the molecule stays bound for over a second.", "r²SCAN+rVV10": 0.92, "rev-vdW-DF2": 0.92, "optB88-vdW": 0.92}, {"member": "MoF₆ [molybdenum hexafluoride]", "note": "MoF₆ → MoF₅* + F*. No value is given, since a reaction is crossed far faster than any lasts, so that the rate would rest on what happens next. Even unreacted, the molecule stays bound for over a second. The face has rearranged under the bound molecule, in that 2 of its W–O bonds parted. The binding includes that, and no barrier to it was searched for."}, {"member": "MoO₂Cl₂ [dichlorodioxomolybdenum]", "note": "MoO₂Cl₂ → MoO₂Cl* + Cl*. In r²SCAN+rVV10 that rate is 10^4.0 s⁻¹. Even unreacted, the molecule stays bound for over a second. The bound molecule has a bond far longer than in the gas (Mo–O, by 24%), so it's only loosely called whole.", "r²SCAN+rVV10": 0.94, "rev-vdW-DF2": 0.96, "optB88-vdW": 0.98}, {"member": "Ru(EtCp)₂ [bis(ethylcyclopentadienyl)ruthenium]", "note": "Ru(EtCp)₂ → C₁₄H₁₇Ru* + H*, by C–H scission, on the face's metal atoms. In r²SCAN+rVV10 that rate is 10^3.9 s⁻¹. By r²SCAN+rVV10 at 250 °C its H could return within a second, so its rate holds only if that H is carried off.", "r²SCAN+rVV10": 0.94, "rev-vdW-DF2": 1.13, "optB88-vdW": 1.0}, {"member": "Ru(dmbd)(CO)₃ [tricarbonyl(2,3-dimethylbutadiene)ruthenium]", "note": "Ru(dmbd)(CO)₃ → Ru(dmbd)(CO)₂* + CO*. Another proposed path, which might be lower, came to nothing in DFT. No value is given, since a reaction is crossed far faster than any lasts, so that the rate would rest on what happens next."}, {"member": "Ru(tmm)(CO)₃ [tricarbonyl(trimethylenemethane)ruthenium]", "note": "Ru(tmm)(CO)₃ → Ru(CO)₃* + tmm*. One of its bonds parts where no saddle was located, so its saddle is that of another stage. Its saddle is very loose, or another motion's. Another reaction is quicker, but mostly turns back (Ru(tmm)(CO)₃ → Ru(tmm)(CO)₂* + CO*). In r²SCAN+rVV10 that rate is 10^-1.2 s⁻¹. The bound molecule has a bond far longer than in the gas (C–O, by 21%), so it's only loosely called whole. The lowest pose, at -1.60 eV in r²SCAN+rVV10, has one of the molecule's own bonds open. It isn't taken as the bound molecule, as a reaction's path opens such a bond on its way. That can be easy, and a molecule that settles in that pose is held more firmly, and may face higher barriers, than is given.", "r²SCAN+rVV10": 1.48, "rev-vdW-DF2": 1.69, "optB88-vdW": 1.56}, {"member": "RuCp₂ [bis(cyclopentadienyl)ruthenium]", "note": "RuCp₂ → C₁₀H₉Ru* + H*, by C–H scission, on the face's metal atoms. In r²SCAN+rVV10 that rate is 10^1.9 s⁻¹. By r²SCAN+rVV10 at 250 °C its H could return within a second, so its rate holds only if that H is carried off.", "r²SCAN+rVV10": 1.15, "rev-vdW-DF2": 1.36, "optB88-vdW": 1.29}, {"member": "RuO₄ [ruthenium tetroxide]", "note": "RuO₄ → RuO₃* + O*. Another proposed path, which might be lower, came to nothing in DFT. One of its bonds parts where no saddle was located, so its saddle is that of another stage. No value is given, since a reaction is crossed far faster than any lasts, so that the rate would rest on what happens next. Even unreacted, the molecule stays bound for over a second. The face has rearranged under the bound molecule, in that 2 of its W–O bonds parted. The binding includes that, and no barrier to it was searched for. The bound molecule has a bond far longer than in the gas (Ru–O, by 25%), so it's only loosely called whole."}]}]}